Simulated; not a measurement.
{"formula": "CaCu2Si", "space_group": "P6_3/mmc", "property": "orbital make-up of the electronic states", "method": {"name": "r²SCAN, with Löwdin's projections of the states", "program": "our DFT code", "known_error": "In our tests on 61 crystals, our DFT code and VASP agreed within 0.05 eV on a centre and 1 point on a share nine times in ten, but another choice of orbitals often changes a share by 10 to 60% of itself, and typically moves a centre by 0.1 eV, or by 0.3 for an early metal's d and 0.7 for a metal's p."}, "notes": ["Our DFT code projects the states on free atoms' orbitals, made orthogonal by Löwdin's method, and our own script averages over energy, so counts and shares are approximate.", "A shell's centre is the mean energy of the middle 80% of its filled states, over all its element's atoms, and its marks are the means around their 10% and 90% points. Its count includes its share of the bonds, so a formally empty shell has one too.", "Energies are from the Fermi level, and states are counted down to −12 eV, or −17 for Si 3p. A shell may have gaps between its marks, so its centre is a mean and needn't be a level. Weight in a distant band can pull a mark far out, and the centre too.", "Densities of states are of both spins, and are converged to about 5%, except beside narrow peaks and in dips. Those at the Fermi level are averaged over about 0.1 eV, so beside a steep edge they take in its tail.", "The rest of the states lies in shells that aren't named, such as most elements' outer s, or in no orbital, as between the atoms. Most metals' empty p shells aren't projected on, so their neighbours' counts and shares take in part of that weight.", "The empty d shell of Ca is projected on for the shares, and not for the counts.", "The d shell of Ca is wide enough to take in part of the neighbours' states, so its weight at the Fermi level can be too high."], "structure": {"cell": {"a": 4.067, "c": 9.906}, "sites": [["Ca", "2c", "1/3", "2/3", 0.25], ["Cu", "4f", "1/3", "2/3", 0.544], ["Si", "2a", 0, 0, 0]], "relaxed_in": "r²SCAN", "starting_structure": "a calculated one from the Alexandria database"}, "values": {"filled_shells": {"Cu 3d": {"electrons_per_atom": 9.8, "centre_eV": -3.69, "lower_mark_eV": -4.9, "upper_mark_eV": -2.7}, "Si 3p": {"electrons_per_atom": 3.9, "centre_eV": -3.32, "lower_mark_eV": -6.2, "upper_mark_eV": -0.7}}, "states_at_the_fermi_level_per_eV_per_atom": 0.3, "mean_states_per_eV_per_atom_in_ranges_from_the_fermi_level": {"−1.5 to 0 eV": 0.38, "−0.3 to 0 eV": 0.32, "0 to 0.3 eV": 0.33, "0 to 1.5 eV": 0.34}, "shares_at_the_fermi_level_percent": {"Ca 3d": 29, "Si 3p": 26, "Cu 3d": 13, "the rest": 32}, "states_at_the_fermi_level_per_eV_per_atom_of_its_element": {"Ca 3d": 0.36, "Cu 3d": 0.081, "Si 3p": 0.32}}, "ground_state": {"method": "r²SCAN", "program": "our DFT code", "energy_above_hull_meV_per_atom": 0, "magnetic_order": "none"}, "notes_on_the_results": {"notes": ["Within 1.5 eV of the Fermi level the density of states, per eV and atom and averaged over about 0.1 eV, is highest (0.50) at the lower end of that range. Within 1.5 eV of the Fermi level it is lowest (0.24) at +1.05 eV."]}, "run_times": {"this_property": ["Our DFT code, r²SCAN single point with density of states, 2 runs (8 atoms, 400 k-points, 2,527-point k-mesh for the density of states): 28 to 29 s each on 4 vCPUs (AMD EPYC).", "Of these, the runs added for the analysis of the shells (methods run: r²SCAN) used 1.9 vCPU-minutes.", "Of these, the runs added for the analysis of the Fermi level (methods run: r²SCAN) used 1.9 vCPU-minutes.", "A calculation may also rest on runs that weren't added for it."]}}